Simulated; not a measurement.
{"formula": "Mg8RuIr2", "space_group": "Immm", "property": "Mössbauer parameters", "of": {"nucleus": "193Ir"}, "method": {"name": "r²SCAN", "program": "dft", "known_error": "These runs use's own PAW data, which differ from the ground state's."}, "notes": ["Spin–orbit coupling is left out, which can move the gradients at and beside Ir. In our tests it moved some heavy elements' by next to nothing, and Bi's in Bi₂Se₃ by over half."], "values": {"sites": {"Ir": {"isomer_shift_mm_per_s": 1.11, "quadrupole_splitting_mm_per_s": -2.64, "Vzz_1e21_V_per_m2": -16.7, "asymmetry": 0.38, "Vzz_axis": "along c"}}}, "structure": {"cell": {"a": 4.32, "b": 7.241, "c": 12.265}, "sites": [["Mg", "4g", 0, 0.3119, 0], ["Mg", "4i", 0, 0, 0.144], ["Mg", "8l", 0, 0.2152, 0.3443], ["Ru", "2b", 0, 0.5, 0.5], ["Ir", "4j", 0.5, 0, 0.2997]], "relaxed_in": "r²SCAN", "starting_structure": "a calculated one from the Alexandria database"}, "ground_state": {"method": "r²SCAN", "program": "dft", "energy_above_hull_meV_per_atom": 71, "magnetic_order": "none"}, "notes_on_the_results": {"notes": ["The parameters are for atoms at rest. Velocities are for the γ ray of 73 keV. The splitting has the sign of eQVzz, for the ground level's tabulated quadrupole moment Q of +751 mb (Stone, IAEA, INDC(NDS)-0833, 2021).", "By Löwdin's projections in the DFT code, Ir's d orbitals hold 8.86 electrons, and dxy + dx²−y² − (dxz + dyz)/2 − dz² is +0.04, with z along the axis of Vzz. These counts move charge from anions to cations, so they compare only between sites with like neighbours, and to about 0.03 electron. A positive imbalance makes Vzz more positive, but uneven p orbitals, which aren't counted, often outweigh it.", "The isomer shift is against Ir metal, from the density at the nucleus by a straight line that is fitted to the measured shifts of 7 sites. So few sites make the known error itself unsure, and five of them are complex ions, which we calculated in salts of our own choice."]}, "run_times": {"this_property": ["r²SCAN single point with electric field gradients (11 atoms, 1,080 k-points): 82 s on 4 vCPUs (Intel Xeon).", "r²SCAN single point with electric field gradients on a coarser k-mesh as a check (11 atoms, 480 k-points): 17 s on 4 vCPUs (Intel Xeon).", "r²SCAN single point (11 atoms, 480 k-points): 33 s on 4 vCPUs (AMD EPYC).", "Together these used 8.8 vCPU-minutes."]}}